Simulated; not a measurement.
{"formula": "BiAuSe", "space_group": "P3m1", "property": "Bader charges", "method": {"name": "r²SCAN+rVV10, with Bader's analysis of the density", "program": "our DFT code", "known_error": "In our tests on over 100 crystals, our DFT code's and VASP's mean charges of an element differed by 0.01 e in the median, and by about 0.3 e at most, in perchlorates, where our DFT code's match a calculation with all the electrons."}, "notes": ["A Bader charge is not an oxidation state: in a salt it's usually smaller, and in an alloy it also counts how the atoms share the space.", "Our own script averages the atoms' charges, and gives any maximum of the density on a bond between two like atoms of a non-metal or metalloid to those atoms.", "Electrons between the atoms, as in an electride, count as an atom's unless the density has a maximum there.", "The values leave out spin–orbit coupling."], "structure": {"cell": {"a": 4.061, "c": 5.06}, "sites": [["Bi", "1a", 0, 0, 0], ["Au", "1b", "1/3", "2/3", 0.3203], ["Se", "1c", "2/3", "1/3", 0.6032]], "relaxed_in": "r²SCAN+rVV10", "starting_structure": "a calculated one from the Alexandria database"}, "values": {"mean_charges_e": {"Bi": 0.87, "Au": -0.33, "Se": -0.54}, "mean_basin_volumes_Å3": {"Bi": 24.3, "Au": 23.2, "Se": 24.7}}, "ground_state": {"method": "r²SCAN+rVV10", "program": "our DFT code", "energy_above_hull_meV_per_atom": 93, "magnetic_order": "none"}, "run_times": {"this_property": ["Our DFT code, r²SCAN+rVV10 single point with Bader charges (3 atoms, 3,328 k-points): 48 s on 4 vCPUs (Intel Xeon)."]}}